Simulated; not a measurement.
{"formula": "Ca2Ir3PtGa4", "space_group": "P-4m2", "property": "orbital make-up of the electronic states", "method": {"name": "r²SCAN, with Löwdin's projections of the states", "program": "our DFT code", "known_error": "In our tests on 61 crystals, our DFT code and VASP agreed within 0.05 eV on a centre and 1 point on a share nine times in ten, but another choice of orbitals often changes a share by 10 to 60% of itself, and typically moves a centre by 0.1 eV, or by 0.3 for an early metal's d and 0.7 for a metal's p."}, "notes": ["Our DFT code projects the states on free atoms' orbitals, made orthogonal by Löwdin's method, and our own script averages over energy, so counts and shares are approximate.", "A shell's centre is the mean energy of the middle 80% of its filled states, over all its element's atoms, and its marks are the means around their 10% and 90% points. Its count includes its share of the bonds, so a formally empty shell has one too.", "Energies are from the Fermi level, and states are counted down to −12 eV, or −17 for Ga 4s and Ga 4p. A shell may have gaps between its marks, so its centre is a mean and needn't be a level. Weight in a distant band can pull a mark far out, and the centre too.", "Densities of states are of both spins, and are converged to about 5%, except beside narrow peaks and in dips. Those at the Fermi level are averaged over about 0.1 eV, so beside a steep edge they take in its tail.", "The rest of the states lies in shells that aren't named, such as most elements' outer s, or in no orbital, as between the atoms. Most metals' empty p shells aren't projected on, so their neighbours' counts and shares take in part of that weight.", "The empty d shell of Ca is projected on for the shares, and not for the counts.", "The d shell of Ca is wide enough to take in part of the neighbours' states, so its weight at the Fermi level can be too high.", "These states are calculated without spin–orbit coupling, which would split Ir 5d and Pt 5d."], "values": {"filled_shells": {"Ir 5d": {"electrons_per_atom": 8.3, "centre_eV": -2.53, "lower_mark_eV": -4.6, "upper_mark_eV": -1.3}, "Pt 5d": {"electrons_per_atom": 9.0, "centre_eV": -3.64, "lower_mark_eV": -5.4, "upper_mark_eV": -1.8}, "Ga 4s": {"electrons_per_atom": 1.2, "centre_eV": -7.06, "lower_mark_eV": -9.2, "upper_mark_eV": -2.5}, "Ga 4p": {"electrons_per_atom": 2.3, "centre_eV": -3.57, "lower_mark_eV": -6.8, "upper_mark_eV": -0.8}}, "states_at_the_fermi_level_per_eV_per_atom": 0.35, "mean_states_per_eV_per_atom_in_ranges_from_the_fermi_level": {"−1.5 to 0 eV": 0.44, "−0.3 to 0 eV": 0.34, "0 to 0.3 eV": 0.34, "0 to 1.5 eV": 0.43}, "shares_at_the_fermi_level_percent": {"Ga 4p": 34, "Ir 5d": 33, "Ca 3d": 11, "Ga 4s": 7, "Pt 5d": 4, "the rest": 11}, "states_at_the_fermi_level_per_eV_per_atom_of_its_element": {"Ca 3d": 0.2, "Ir 5d": 0.38, "Pt 5d": 0.14, "Ga 4s": 0.059, "Ga 4p": 0.3}}, "structure": {"cell": {"a": 4.201, "c": 10.316}, "sites": [["Ca", "2g", 0, 0.5, 0.2467], ["Ir", "1a", 0, 0, 0], ["Ir", "2g", 0, 0.5, 0.6313], ["Pt", "1b", 0.5, 0.5, 0], ["Ga", "1c", 0.5, 0.5, 0.5], ["Ga", "1d", 0, 0, 0.5], ["Ga", "2g", 0, 0.5, 0.869]], "relaxed_in": "r²SCAN", "starting_structure": "a calculated one from the Alexandria database"}, "ground_state": {"method": "r²SCAN", "program": "our DFT code", "energy_above_hull_meV_per_atom": 3, "magnetic_order": "none"}, "notes_on_the_results": {"notes": ["Within 1.5 eV of the Fermi level the density of states, per eV and atom and averaged over about 0.1 eV, is highest (0.82) at −1.35 eV. Within 1.5 eV of the Fermi level it is lowest (0.31) at −0.30 eV."]}, "run_times": {"this_property": ["Our DFT code, r²SCAN single point with density of states, 2 runs (10 atoms, 324 k-points, 1,792-point k-mesh for the density of states): 26 to 28 s each on 16 vCPUs (AMD EPYC).", "Of these, the runs added for the analysis of the shells (methods run: r²SCAN) used 7.5 vCPU-minutes.", "Of these, the runs added for the analysis of the Fermi level (methods run: r²SCAN) used 6.9 vCPU-minutes.", "A calculation may also rest on runs that weren't added for it."]}}